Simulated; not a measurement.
{"formula": "Ba2NdAlO5", "space_group": "P2_1", "property": "dielectric response", "method": {"name": "r²SCAN perturbation theory, at 0 K", "program": "our DFT code", "known_error": "In our tests against measurements, in r²SCAN, electronic permittivities of main-group and closed-shell compounds were typically 4% too high (65 crystals), and static ones from 20 to 40 were 16% off (20, mostly measured at room temperature); in oxides with 4f in the core, three electronic ones were within 7% and four static ones under 30 were 1 to 22% off."}, "notes": ["The indices and the reflectance, at normal incidence, hold well below the gap and above the vibrations, and the polarisability is by Clausius and Mossotti's relation. A single permittivity is a mean over directions, and the single index and the reflectance follow from the mean electronic permittivity. The principal indices are listed lowest first, and the birefringence is their spread.", "Tensors have x along a and y in the plane of a and b, and a Born tensor is that of the atom at its site's listed position, with a row for each direction of the field. An element's sites are numbered in the structure's order.", "The listed frequencies are harmonic, at Γ and transverse, with each degenerate set given once. Stability away from Γ wasn't calculated.", "The static permittivity is for a cell that keeps its shape, so it leaves out any part from a piezoelectric strain.", "The remaining notes are on the crystal's structure and ground state.", "Nd is calculated as trivalent, with its 4f electrons held in the core, so their moment and levels are left out. Its PAW file is pslibrary's, regenerated with an added f projector that was set by agreement with VASP.", "The gap in r²SCAN is usually too narrow, but the 4f levels that are left out, above all Pr's and Tb's, can really lie inside a wide gap, and make the real one narrower still."], "structure": {"cell": {"a": 7.371, "b": 6.145, "c": 7.567, "beta": 118.19}, "sites": [["Ba", "2a", 0.1379, 0, 0.3967], ["Ba", "2a", 0.2984, 0.5027, 0.1448], ["Nd", "2a", 0.4048, 0.4981, 0.6703], ["Al", "2a", 0.17, 0.9837, 0.8349], ["O", "2a", 0.0904, 0.5221, 0.3501], ["O", "2a", 0.2193, 0.016, 0.0862], ["O", "2a", 0.2305, 0.7143, 0.7981], ["O", "2a", 0.3156, 0.1716, 0.7759], ["O", "2a", 0.4988, 0.7655, 0.5144]], "relaxed_in": "r²SCAN", "starting_structure": "a calculated one from the Materials Project"}, "values": {"static_permittivity": 22.2, "electronic_permittivity": 3.71, "ionic_permittivity": 18.5, "refractive_index": 1.92, "principal_refractive_indices": [1.899, 1.923, 1.952], "birefringence": 0.053, "reflectance_below_the_gap": 0.1, "electronic_polarisability_Å3_per_formula_unit": 17.1, "static_permittivity_tensor": [[18.4, 0, 0.7], [0, 31.1, 0], [0.7, 0, 17.2]], "electronic_permittivity_tensor": [[3.74, 0, -0.1], [0, 3.7, 0], [-0.1, 0, 3.68]], "born_charges_e": [{"site": "Ba1", "mean": 2.64, "tensor": [[2.91, -0.17, -0.02], [-0.13, 2.58, 0.02], [-0.08, -0.04, 2.42]]}, {"site": "Ba2", "mean": 2.66, "tensor": [[2.54, 0.14, -0.25], [0.17, 2.52, -0.18], [-0.24, -0.21, 2.9]]}, {"site": "Nd", "mean": 4.02, "tensor": [[4.12, 0, -0.33], [-0.05, 4.23, -0.1], [-0.31, -0.07, 3.69]]}, {"site": "Al", "mean": 2.61, "tensor": [[2.51, 0.02, 0.1], [0.08, 2.49, -0.02], [-0.11, -0.02, 2.82]]}, {"site": "O1", "mean": -2.29, "tensor": [[-2.61, -0.02, -0.48], [-0.06, -1.87, -0.04], [-0.24, -0.04, -2.39]]}, {"site": "O2", "mean": -2.28, "tensor": [[-2.13, 0.02, 0.06], [0.02, -1.86, -0.08], [0.01, -0.03, -2.84]]}, {"site": "O3", "mean": -2.4, "tensor": [[-2.43, 0.33, 0.25], [0.39, -2.54, -0.17], [0.38, -0.15, -2.22]]}, {"site": "O4", "mean": -2.33, "tensor": [[-2.36, -0.58, 0.24], [-0.45, -2.58, 0.18], [0.26, 0.24, -2.05]]}, {"site": "O5", "mean": -2.62, "tensor": [[-2.54, -0.47, 0.44], [-0.58, -2.98, 0.48], [0.32, 0.29, -2.33]]}], "infrared_active_frequencies_cm-1": [48, 52, 55, 62, 63, 72, 82, 85, 89, 103, 117, 122, 127, 130, 144, 145, 146, 154, 163, 174, 175, 181, 189, 206, 210, 220, 222, 244, 262, 265, 281, 291, 314, 337, 379, 413, 416, 423, 437, 440, 456, 457, 542, 683, 693, 701, 707, 709, 715, 733, 753], "permittivity_that_each_adds": [0.03, 0.97, 0.31, 0.81, 0.29, 0.44, 0.09, 0.12, 3.39, 0.94, 1.24, 0.01, 0.0, 0.62, 0.02, 0.75, 0.4, 0.21, 0.21, 1.9, 0.47, 1.21, 0.36, 0.28, 0.08, 0.0, 1.78, 0.04, 0.14, 0.0, 0.13, 0.0, 0.07, 0.01, 0.05, 0.08, 0.04, 0.02, 0.05, 0.0, 0.0, 0.2, 0.26, 0.02, 0.01, 0.0, 0.15, 0.01, 0.17, 0.0, 0.08], "other_optical_frequencies_cm-1": [], "highest_polar_longitudinal_frequency_cm-1": 797}, "ground_state": {"method": "r²SCAN", "program": "our DFT code", "energy_above_hull_meV_per_atom": 14, "magnetic_order_without_4f_moments": "none"}, "notes_on_the_results": {"notes": ["Of the 18.5 that the ions add to the mean permittivity, 3.39 comes from the vibration at 89 cm⁻¹ (kinetic energy 46% Ba, 40% O and 10% Nd), 1.90 from that at 174 cm⁻¹ (67% O and 17% Ba) and 1.78 from that at 222 cm⁻¹ (60% O and 23% Nd). The lowest vibration that adds 0.1 or more is at 52 cm⁻¹ (65% Ba, 20% Nd and 14% O), and adds 0.97. The polar vibrations' mean frequency, weighted by what each adds and taken over inverse squares, is 103 cm⁻¹.", "The lowest optical vibration's kinetic energy is 63% Ba and 36% O, and the highest one's 75% O and 25% Al."]}, "run_times": {"this_property": ["Our DFT code, r²SCAN DFPT Γ-point phonons, permittivity and Born charges with their ground state (18 atoms, 36 k-points, 96-point k-mesh for the field's response in a reduced basis): 11 min on 16 vCPUs (AMD EPYC)."]}}